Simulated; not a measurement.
{"film": "amorphous In–Ga–Zn oxide (In:Ga:Zn = 2:1:3)", "defect": "an oxygen vacancy", "method": "Plane-wave PAW DFT in VASP 6.6.1, with the potentials In_d, Ga_d_GW, Zn, O and H, at 450 eV, in a periodic amorphous cell of about 72 metal atoms, made self-consistent at the one k-point (¼, ¼, ¼). Each run begins with a rough one in PBEsol, which in a charged cell gives a BRMIX warning, as it starts from neutral atoms. Every run is a single point at a structure that r²SCAN relaxed in our DFT code, in a cell that a learned potential had quenched. A defect's structure is a minimum from a search about one site. It needn't be the lowest there, nor its charge the stable one. The cell has one defect for about 100 O, and a uniform background cancels any charge. Its O are matched to the perfect film's by the least movement, which also names any vacant site, and a distance from the defect is from the nearest of that site and its H. r²SCAN and LAK are meta-GGAs, and HSE06 is a screened hybrid. A shift is a core electron's binding energy, as XPS sees it, less its element's mean in the perfect cell. An initial-state shift has no hole, and is that of the depth of r²SCAN's 1s level, for the metals too. A shift with the hole comes from the cost in total energy of taking an electron from one atom's O 1s, In 3d, Ga 2p or Zn 2p shell and out of the cell, while the valence electrons relax, without spin, and the atoms and the other core electrons are held. That cost less the 1s level's depth is set against its mean over eight O, or two atoms of that metal, drawn at random from the perfect cell, and the difference is added to the initial-state shift. A defect's cell is aligned with the perfect one on the levels of the half of the atoms that lie furthest from the defect. The atoms described are any hydroxyl's O, the nearest metal to any H on metal and, where electrons are trapped, the nearby metal or pair of metals whose spheres gain most s electrons in r²SCAN. Beside an H, those must also match the metals that hold the electrons in our DFT code. If that leaves no O or no metal, the most changed one is added, which is that within 4 Å whose 1s level the defect moves most, up or down. In, Ga and Zn count as bonded to O within 2.65, 2.35 and 2.5 Å, and to H within 2.45, 2.2 and 2.25, and H to O within 1.3.", "film's_making": "The film is modelled by 7 cubic, periodic and stoichiometric cells of 162 atoms, with no surface and no hydrogen of their own. A learned potential cooled each from a melt, at 10 K/ps from 1,900 to 700 K, at no pressure. 3 more of this film's cells were dropped for beginning to crystallise. r²SCAN relaxed the cells to zero pressure, though a cube keeps a shear stress of about 1 GPa, and aged them: it put a vacancy (neutral, and +2) or a proton at each O, or a hydride beside each metal atom, relaxed, undid that and relaxed again, and kept any form that was over 0.04 eV lower with no O–O or metal–metal bond. A wider search can still find lower ones. A sputtered or ALD film isn't made so, and its structure may differ.", "known_errors": "An initial-state shift can have the wrong sign beside a defect: in our first 450 or so defects, r²SCAN's hole added 0.4 to 1.0 eV at a hydroxyl, and took 0.3 to 1.0 eV from a metal with trapped electrons, 0.2 ± 0.1 from a hydride's metal and 0.1 ± 0.2 from an O beside a vacancy. Beside a charged defect that was alone, with no free carriers, the shifts would be roughly 0.2 eV higher for each positive charge and lower for each negative one, which can be 100% of them, and that isn't added. The few drawn atoms leave the zero of the shifts with a hole unsure by about 0.04 eV, or 8% of a shift of 0.5 eV. In five defects' cells, a cutoff of 600 eV or four k-points moved r²SCAN's shifts by at most 0.01 eV, or 2% of their mean size. Between gases, such shifts were within about 5% of those of PySCF with all electrons, though each metal had only two or three gases. No larger cell was tried, and no second code has repeated a film.", "lab_check": "Against hydroxyls' measured O 1s shifts in eight crystalline hydroxides and oxyhydroxides, r²SCAN's were 14% (0.16 eV) off on average, mostly too small, which passes our bar of 25%. LAK's and HSE06's were 12% off. In amorphous InGaZnO₄, ZnGa₂O₄ and ZnAl₂O₄, seven separations of O 1s from a metal's line, less the same in that metal's own oxide, were 92% (0.23 eV) off in r²SCAN, which misses that bar, though the sources themselves scatter by 0.1 to 0.3 eV. The shifts of metal–metal bonds in GaSe and InSe had the right sign and were 33% too small, but are too few for a test. No shift at a vacancy or a hydride was checked.", "series": "XPS shifts: oxygen vacancies in amorphous In–Ga–Zn oxide (In:Ga:Zn = 2:1:3)", "cell": {"name": "cell 5, site 106", "atoms_with_no_defect": "In24 Ga12 Zn36 O90", "side_Å": 12.71, "film's_density_g/cm³": 6.06}, "charge": "0", "metals_about_the_vacant_site_in_the_perfect_film": "In2GaZn", "atoms_within_4_Å_of_the_defect_or_described_below,_by_their_numbers_in_this_cell,_xyz_in_Å": "the vacant site: 0.00 0.00 0.00; In 18: 0.56 -2.27 0.18; In 22: 0.89 2.17 0.64; Zn 44: -2.23 -0.29 1.13; O 146: -1.39 -1.99 0.76; O 97: 1.64 0.75 2.04; O 144: 0.04 2.47 -1.28; O 85: 2.40 -1.41 -0.35; O 115: -1.65 -0.23 -2.34; O 112: -2.77 1.11 -0.01; Ga 26: -0.69 1.30 -2.64; O 133: -1.06 0.19 2.84; Zn 42: 1.94 -1.09 -2.27; Ga 32: 0.65 -0.38 3.09; O 106: 1.31 -1.91 2.20; O 156: 1.12 0.55 -2.96; Zn 48: 2.83 -0.79 1.40; O 122: 2.60 1.85 -0.75; O 131: 0.49 -2.49 -2.13; O 155: -0.81 3.04 1.52; Zn 47: -2.40 2.95 0.28; Zn 43: -3.48 0.34 -1.63", "about_this_form": ["In r²SCAN this form's highest filled level lies 0.3 to 0.7 eV under the conduction edge. "], "atoms": [{"line": "O 1s of atom 112", "is": "the most changed O within 4 Å", "neighbours_(and_how_many_O_each_metal_has)": "Zn at 1.88 Å (4 O), Zn at 1.91 Å (4 O), Zn at 1.93 Å (4 O)", "from_the_defect_Å": 2.98, "in_the_perfect_film": "Zn at 1.94 Å (5 O), Zn at 1.95 Å (4 O), Zn at 1.98 Å (4 O), Ga at 2.24 Å (5 O)", "moved_from_there_Å": 0.49, "initial-state_shift_in_r²SCAN_eV": -0.62, "of_which_the_change_from_the_perfect_film_eV": -0.49, "shift_with_the_hole_eV": {"r²SCAN": -0.67, "LAK": -0.69, "HSE06": -0.75}}, {"line": "Ga 2p of atom 26", "is": "a metal with a share of the trapped electrons", "neighbours": "O at 1.83, 1.94 and 1.98 Å; nearest metal In at 2.72 Å", "from_the_defect_Å": 3.02, "in_the_perfect_film": "O at 1.81, 1.87, 1.88, 2.09 and 2.24 Å; nearest metal Zn at 2.95 Å", "moved_from_there_Å": 1.16, "s_electrons_gained_in_r²SCAN": 0.11, "initial-state_shift_in_r²SCAN_eV": 0.23, "of_which_the_change_from_the_perfect_film_eV": 0.18, "shift_with_the_hole_eV": {"r²SCAN": -0.37, "LAK": -0.4, "HSE06": -0.41}}], "other_atoms_within_4_Å": {"columns": "the atom (and its neighbours), its distance from the defect in Å, its initial-state shift in r²SCAN, and the change in that from the perfect film, in eV", "rows": ["In 18 (5 O, was 6 O) 2.34 0.17 0.22", "In 22 (5 O, was 6 O) 2.43 0.17 0.40", "Zn 44 (4 O, was 5 O) 2.52 -0.02 -0.16", "O 146 (InGaZn, was InGaZn2) 2.55 -0.22 -0.12", "O 97 (InGaZn2) 2.72 0.40 0.28", "O 144 (In3Ga) 2.78 0.01 0.07", "O 85 (In2Zn2) 2.80 0.49 0.34", "O 115 (InGaZn) 2.87 -0.18 -0.04", "O 133 (GaZn3) 3.04 0.40 0.27", "Zn 42 (4 O) 3.18 0.51 0.21", "Ga 32 (4 O) 3.18 0.42 0.22", "O 106 (InGaZn2) 3.20 0.34 0.17", "O 156 (InGaZn2) 3.21 0.46 0.22", "Zn 48 (4 O) 3.26 0.55 0.09", "O 122 (In3Zn) 3.28 0.01 0.15", "O 131 (In3Zn) 3.31 0.56 0.19", "O 155 (In2Zn2) 3.49 -0.37 0.05", "Zn 47 (4 O) 3.81 -0.61 -0.30", "Zn 43 (4 O) 3.86 -0.38 0.01"]}, "initial-state_shifts_in_r²SCAN_of_the_cell's_89_O": {"mean_change_from_the_perfect_film_of_the_12_within_4_Å_eV": 0.09, "greatest_eV": {"here": 0.7, "at_the_same_sites_in_the_perfect_film": 0.69}, "number_over_+0.8_eV": {"here": 0, "at_the_same_sites_in_the_perfect_film": 0}}, "mean_seconds_for_one_hole_on_16_vCPUs,_with_the_last_two_starting_from_r²SCAN's_orbitals": {"the start in PBEsol": 268, "r²SCAN": 445, "LAK": 548, "HSE06": 2910}, "run_times": ["r²SCAN ground state, with core levels and field gradients, in VASP, 2 runs (161 to 162 atoms): 473 to 600 s each on 16 vCPUs (AMD EPYC, Intel Xeon).", "single points with a core hole in r²SCAN, then LAK, then HSE06, in VASP, 2 runs (161 atoms): 3,506 to 4,841 s each on 16 vCPUs (AMD EPYC).", "LAK ground state, with core levels and field gradients, in VASP (161 atoms): 853 s on 16 vCPUs (AMD EPYC).", "HSE06 ground state, with core levels and field gradients, in VASP (161 atoms): 2,966 s on 16 vCPUs (Intel Xeon)."]}